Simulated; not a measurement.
{"formula": "CeO2", "space_group": "Fm-3m", "property": "relaxed structure and ground state", "method": {"name": "BEEF-vdW", "program": "VASP 6.6.1", "in_general": "The crystal is relaxed with density functional theory in VASP, a plane-wave PAW code, using BEEF-vdW, a nonlocal van der Waals functional that was trained on molecules, solids and surfaces, with spin. DFT starts from a learned potential's guess (PET-MAD or PET-OMat) where that lies near the starting structure, and from the starting structure too where the guess goes far. A few collinear magnetic orders are tried wherever a moment survives, and the relaxation keeps the starting symmetry unless such an order lowers it. All this is at 0 K, for perfectly ordered crystals, without zero-point energy, spin–orbit coupling or a Hubbard U. VASP gives the energies, forces and stresses, and our own optimiser moves the atoms and the cell, with the stress corrected for the finite cutoff."}, "values": {"volume_Å3_per_atom": 13.89, "density_g_per_cm3": 6.86, "formation_energy_eV_per_atom": -3.411, "band_gap_eV": 1.68, "least_direct_gap_eV": 1.76, "magnetic_order": "none"}, "structure": {"cell": {"a": 5.503}, "sites": [["Ce", "4a", 0, 0, 0], ["O", "8c", 0.25, 0.25, 0.25]], "relaxed_in": "BEEF-vdW", "starting_structure": "a measured one from the Crystallography Open Database", "before_relaxation": {"space_group": "Fm-3m", "cell": {"a": 5.41}, "sites": [["Ce", "4a", 0, 0, 0], ["O", "8c", 0.25, 0.25, 0.25]]}}, "measured": ["Measured at 295 K: a = 5.410 Å (Artini et al., Inorganic Chemistry, 2015; COD 4343161). The relaxed volume is 5.2% larger."], "notes_on_the_results": {"notes": ["Relaxed CeO₂: space group Fm-3m, 3 atoms in the primitive cell, 13.89 Å³ per atom, 6.86 g/cm³", "Neighbours: Ce has 8 O at 2.38 Å [CeO₈ cube]. O has 4 Ce at 2.38 Å. The shortest Ce–Ce distance is 3.89 Å.", "Formation energy: −3.411 eV per atom, from fcc Ce (space group Fm-3m) and O₂ molecules.", "Magnetism: no moments survive from a start with parallel spins.", "Band gap (BEEF-vdW): 1.68 eV, indirect, from a point near k = (0.55, 0.55, 0) to L. The least direct gap is 1.76 eV, at a point near k = (0.56, 0.56, 0). Here k is in the reciprocal axes of the conventional cell."]}, "run_times": {"this_calculation": ["VASP, BEEF-vdW single point, 2 runs (3 atoms): 18 s (5×5×5 k-mesh, spin-polarised, light settings) and 23 s (8×8×8 k-mesh) on 16 vCPUs.", "The learned potential PET-OMat, finite-difference Hessian to precondition DFT's relaxation (3 atoms): 7 s on 4 vCPUs (AMD EPYC).", "VASP, BEEF-vdW relaxation (3 atoms, 5×5×5 k-mesh, 3 steps): 33 s on 16 vCPUs (AMD EPYC).", "VASP, BEEF-vdW single point with band energies (3 atoms, 6×6×6 k-mesh, bands at 102 k-points): 23 s on 16 vCPUs (Intel Xeon).", "Together these used 26 vCPU-minutes."]}}